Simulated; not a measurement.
{"formula": "FrTlBr2", "space_group": "R-3m", "property": "relaxed structure and formation energy", "method": {"name": "r²SCAN+rVV10", "program": "our DFT code", "known_error": "On compounds with a large volume per atom in our tests, it missed measured formation enthalpies by 0.06 eV per atom and volumes by 1.7% on average."}, "notes": ["A learned potential took the relaxation's first steps, and DFT finished it. No distortion of lower symmetry was looked for, except any that an order of spins or orbitals brings, so the crystal may be unstable against one.", "The values with spin–orbit coupling rest on a further run, with no atom moved. All the others leave it out. In our tests on six compounds, our DFT code and VASP differed by 0.01 eV per atom on average in the coupling's effect on the formation energy.", "The hull is built from a list of measured and predicted phases of these elements, in the same method. Most of those were relaxed by a learned potential and then loosely by DFT, which in a few left the potential's cell as it was.", "The formation energy is relative to bcc Fr (a calculated form, as the solid has never been made), hcp Tl and solid Br₂.", "Our list of phases has no other structure of this formula, so none was compared.", "Nearly all the compounds of Fr from which the hull is built are copies of like elements' compounds, so a missing competing phase is likelier than usual.", "Francium has no stable isotope, so this crystal is radioactive.", "Without spin–orbit coupling, the gap in r²SCAN+rVV10 of a halide of Tl or Pb is typically about 10% too narrow.", "With spin–orbit coupling a gap in r²SCAN+rVV10 is usually too narrow, so it needn't be nearer the real one than the gap without."], "structure": {"cell": {"a": 4.919, "c": 24.242}, "sites": [["Fr", "3a", 0, 0, 0], ["Tl", "3b", 0, 0, 0.5], ["Br", "6c", 0, 0, 0.2398]], "relaxed_in": "r²SCAN+rVV10", "before_relaxation": {"source": "a guess, made by putting other elements into another crystal's structure, with its cell estimated from like compounds, by learned potentials and a fit to DFT's volumes", "space_group": "R-3m", "cell": {"a": 5.007, "c": 24.39}, "sites": [["Fr", "3a", 0, 0, 0], ["Tl", "3b", 0, 0, 0.5], ["Br", "6c", 0, 0, 0.242]]}}, "values": {"formation_energy_eV_per_atom": -1.417, "energy_above_hull_meV_per_atom": 56, "band_gap_eV": 3.31, "gap_is_direct": false, "least_direct_gap_eV": 3.57, "density_g_per_cm3": 5.76, "volume_Å3_per_atom": 42.33, "magnetic_order": "none", "formation_energy_with_spin_orbit_eV_per_atom": -1.374, "band_gap_with_spin_orbit_eV": 3.11, "least_direct_gap_with_spin_orbit_eV": 3.34, "dimensions_of_bonding": 3, "is_polar": false, "nearest_neighbours_Å": {"Tl–Br": 3.35, "Fr–Br": 3.63}, "neighbours": {"Fr": "6 Br at 3.63 Å [FrBr₆ octahedron, angles 85 to 95°]", "Tl": "6 Br at 3.35 Å [TlBr₆ octahedron, angles 85 to 95°]", "Br": "3 Tl at 3.35 Å and 3 Fr at 3.63 Å"}, "lowest_mixture_of_other_formulas": [{"formula": "FrBr", "space_group": "Pm-3m", "share_of_atoms": 0.5, "formation_energy_eV_per_atom": -1.992, "structure_is_by_analogy": true}, {"formula": "TlBr", "space_group": "Pm-3m", "share_of_atoms": 0.5, "formation_energy_eV_per_atom": -0.954, "structure_is_from": "the Materials Project"}], "energy_above_that_mixture_meV_per_atom": 56}, "notes_on_the_results": {"notes": ["Through its 6 Br, Tl shares edges with 6 Tl. That count leaves out Fr.", "The relaxed crystal is itself among the listed phases, one built by analogy with a form of CsTlBr₂.", "No moments survive from a start with parallel spins.", "The band gap is indirect, from a point near k = (0.26, 0.26, 1.5) to the zone-boundary point k = (0, 0, 1.5). The least direct gap lies at the zone-boundary point k = (0, 0, 1.5). Here k is in the reciprocal axes of the conventional cell."]}, "run_times": {"relaxation_and_ground_state": ["The learned potential PET-MAD, first guess at the structure, which DFT may not use (4 atoms): 10 s on 4 vCPUs (AMD EPYC).", "Our DFT code, r²SCAN+rVV10 single point, 2 runs (4 atoms): 16 s (32 k-points) and 33 s (64 k-points, spin-polarised) on 4 vCPUs (Intel Xeon).", "Our DFT code, r²SCAN+rVV10 relaxation, 2 runs (4 atoms): 60 s (256 k-points, 3 steps) and 79 s (64 k-points, 8 steps) on 4 vCPUs (Intel Xeon).", "Our DFT code, r²SCAN+rVV10 single point with band energies, 3 runs (4 atoms, 64 k-points): from 13 s (bands at 11 k-points) to 24 s (bands at 57 k-points) on 4 vCPUs (Intel Xeon), summing to 53 s.", "Our DFT code, r²SCAN+rVV10+SOC single point with band energies (4 atoms, 32 k-points, bands at 9 k-points): 35 s on 4 vCPUs (Intel Xeon).", "Our DFT code, r²SCAN+rVV10+SOC single point with band energies (4 atoms, 32 k-points, with a search for the band edges over many further k-points): 51 s on 16 vCPUs (Intel Xeon).", "Together these used 33 vCPU-minutes."]}}